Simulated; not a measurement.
{"formula": "Sr5CaO6", "space_group": "C2/m", "property": "vacancy", "of": {"defect": "Sr vacancy", "site": ["Sr", "4g", 0, 0.3349, 0], "charge": 0}, "method": {"name": "r²SCAN supercell, relaxed in a fixed cell", "program": "dft", "known_error": "In 25 pure metals the vacancy's energy was 0.3 eV from the measured one on average and up to 1.1 eV off, and five vacancies other than O's in compounds with a gap were 0.2 to 1.1 eV too low; no alloy or metallic compound was checked, and of magnetic compounds only two oxides, whose O vacancies were 0.3 and 0.9 eV too high."}, "notes": ["It is in a supercell of 60 atoms that repeats every 10.2 Å.", "In the compound the chemical potential of Sr is at most its element's, and wherever it is lower, the vacancy costs less by as much.", "Only the neutral defect was calculated, though in a crystal with a gap a charged one may cost less.", "An element's sites are numbered in the order in which the structure lists them.", "The remaining notes are on the crystal's structure and ground state.", "The gap in r²SCAN is typically 20 to 30% too narrow, by our tests."], "caution": "Some of these results are doubtful; see the notes after them.", "structure": {"cell": {"a": 6.251, "b": 10.829, "c": 6.247, "beta": 109.48}, "sites": [["Sr", "2a", 0, 0, 0], ["Sr", "4g", 0, 0.3349, 0], ["Sr", "4h", 0, 0.1669, 0.5], ["Ca", "2d", 0, 0.5, 0.5], ["O", "4i", 0.2581, 0, 0.744], ["O", "8j", 0.2436, 0.3383, 0.7456]], "relaxed_in": "r²SCAN", "starting_structure": "a calculated one from the Alexandria database"}, "values": {"formation_energy_with_its_atom_put_in_its_element_eV": 8.12, "the_same_with_no_atom_moved_eV": 9.13, "element_as": "fcc Sr (space group Fm-3m, ferromagnetic in r²SCAN, unlike the real metal; the moments lower that metal by about 8 meV per Sr atom)", "change_of_net_moment_muB": 1.9}, "ground_state": {"method": "r²SCAN", "program": "dft", "energy_above_hull_meV_per_atom": 17, "magnetic_order": "none"}, "notes_on_the_results": {"notes": ["Those differ slightly, which adds to the error of any difference between the runs, and can by itself fail a check.", "Of the sites that DFT relaxed, the cheapest is Sr2.", "Relaxing moves the nearest atoms: 6 O by 0.21 Å outwards on average.", "The crystal's gap in r²SCAN is 3.83 eV, and the vacancy leaves 2.0 holes in the valence band or near it. Electrons or holes crowd the band of so small a cell, and an estimate of that, 0.03 eV, has been taken off the energy.", "Many real oxides, nitrides and halides trap a hole on one or two anions beside a cation's vacancy, and a functional without exact exchange tends to spread it. So such a vacancy's empty levels may lie much deeper in the gap, and nothing here shows that it is a shallow acceptor.", "A learned potential (PET-OMat) gave DFT its first guesses, and found no other low minimum by pushing the atoms around this vacancy. 12 further starting structures for DFT had a new bond between two of the vacancy's anions. Those gave no clearly lower form. Also relaxed: Sr1 from its first guess, 0.11 eV higher (its largest move is O's 0.22 Å); Sr3 from its first guess, 0.24 eV higher (its largest move is O's 0.20 Å); Sr2 from a starting structure with bonded anions, 0.75 eV higher (its largest move is O's 2.25 Å and its shortest new contact is O–O at 1.49 Å); Sr2 from a starting structure with bonded anions, 0.87 eV higher; Sr1 from a starting structure with bonded anions, 1.03 eV higher; Sr3 from a starting structure with bonded anions, 1.07 eV higher; Sr2 from a starting structure with bonded anions, 1.12 eV higher; Sr1 from a starting structure with bonded anions, 1.18 eV higher; Sr3 from a starting structure with bonded anions, 1.23 eV higher; Sr1 from a starting structure with bonded anions, 1.32 eV higher; Sr3 from a starting structure with bonded anions, 1.47 eV higher; Sr2 from a starting structure with bonded anions, 1.68 eV higher; and 1 more."]}, "run_times": {"this_property": ["The learned potential PET-OMat, relaxations of a supercell with a vacancy (59 atoms, 3 defect positions): 46 s on 16 vCPUs (AMD EPYC).", "r²SCAN relaxation in a fixed cell, 19 runs (6 k-points): from 16 s (59 atoms, 4 steps) to 52 s (59 atoms, 15 steps) on 16 vCPUs (AMD EPYC), summing to 10 min.", "r²SCAN single point, 37 runs (59 atoms, spin-polarised): from 17 s to 1.8 min (both of those: 6 k-points) on 16 vCPUs (AMD EPYC), summing to 18 min.", "r²SCAN single point, 2 runs (12 atoms): 7 s (30 k-points) and 13 s (120 k-points) on 4 vCPUs (AMD EPYC).", "r²SCAN single point, 4 runs (59 atoms, 6 k-points, spin-polarised): 2.5 to 4.3 min each on 16 vCPUs (AMD EPYC), summing to 14 min.", "Together these used 11 vCPU-hours.", "Its runs, timed or not, include those on the perfect crystal, but not any shared ones behind its element's energy."]}}